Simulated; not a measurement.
{"formula": "Ba2In2Si3O10S", "space_group": "Pca2_1", "property": "band gap", "method": {"name": "HSE06, without phonons or spin–orbit coupling, but for the values that name the coupling", "program": "dft"}, "notes": ["Coordinates of k are in the reciprocal axes of the conventional cell."], "values": {"band_gap_eV": 4.45, "gap_type": "indirect", "valence_top_at": "zone-boundary point k = (0.5, 0.5, 0)", "conduction_bottom_at": "Γ", "least_direct_gap_eV": 4.49, "least_direct_gap_at": "Γ", "band_gap_with_spin_orbit_eV": 4.44}, "measured": ["Measured on Ba2In2Si3O10S (orthorhombic): band gap 4.64 eV."], "structure": {"cell": {"a": 23.124, "b": 5.307, "c": 8.812}, "sites": [["Ba", "4a", 0.0936, 0.1276, 0], ["Ba", "4a", 0.2248, 0.1432, 0.3487], ["In", "4a", 0.0646, 0.1187, 0.5187], ["In", "4a", 0.1516, 0.5443, 0.6792], ["Si", "4a", 0.0121, 0.6284, 0.7426], ["Si", "4a", 0.1071, 0.6213, 0.3047], ["Si", "4a", 0.2037, 0.6197, 0.0543], ["O", "4a", 0.0114, 0.7655, 0.9066], ["O", "4a", 0.0141, 0.8249, 0.6029], ["O", "4a", 0.0503, 0.5175, 0.2154], ["O", "4a", 0.0633, 0.4162, 0.7328], ["O", "4a", 0.1067, 0.9221, 0.3237], ["O", "4a", 0.1164, 0.4535, 0.4569], ["O", "4a", 0.1609, 0.5258, 0.1963], ["O", "4a", 0.1776, 0.4781, 0.905], ["O", "4a", 0.2032, 0.9204, 0.0502], ["O", "4a", 0.2352, 0.4807, 0.5901], ["S", "4a", 0.1532, 0.0051, 0.6746]], "relaxed_in": "r²SCAN", "starting_structure": "a calculated one from the Materials Project"}, "ground_state": {"method": "r²SCAN", "program": "dft", "energy_above_hull_meV_per_atom": 0, "band_gap_eV": 3.65, "magnetic_order": "none"}, "notes_on_the_results": {"notes": ["The gap with spin–orbit coupling is HSE06's, less the 0.01 eV that the coupling takes from the gap in r²SCAN on this structure."], "on_the_method": {"known_error": "In our tests on crystals other than halides to which it gave 4 to 6 eV, HSE06 missed 14 measured band gaps by 0.4 eV on average, nearly always too narrow, and 28 edges of absorption by as much, either way."}}, "run_times": {"this_property": ["HSE06 single point with band energies (72 atoms, 6 k-points, bands at 6 k-points): 1.8 min on 32 vCPUs (AMD EPYC).", "r²SCAN+SOC single point with band energies (72 atoms, 15 k-points, with a search for the band edges over many further k-points): 14 min on 16 vCPUs (AMD EPYC).", "Together these used 4.8 vCPU-hours.", "Of these, the runs added for a study of the band edges with spin–orbit coupling (methods run: r²SCAN+SOC) used 3.8 vCPU-hours.", "A calculation may also rest on runs that weren't added for it."]}}